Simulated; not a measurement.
{"formula": "LaYMo2O8", "space_group": "I-4", "property": "refractive index and optical absorption", "method": {"name": "r²SCAN+U by independent particles, moved to HSE06's gap, without excitons, local fields, phonons or spin–orbit coupling", "program": "dft", "known_error": "We have no test on magnets, and in our tests on 54 other crystals with direct gaps over 1.2 eV, it missed the refractive index measured below the gap by 3% on average."}, "notes": ["In a magnet one shift for all transitions is crude, and those within an ion's own shell, which colour many such crystals, are missing. r²SCAN+U misplaces the f levels of La, so the transitions from or to them are unreliable.", "The onsets share the error of HSE06's gap. In our one test on a magnet of a 4d or 5d metal HSE06's gap was about 2 eV wider than the measured one, and in 44 magnetic insulators of 3d metals it missed by 0.7 eV on average.", "The remaining notes are on the crystal's structure and ground state.", "The gap in r²SCAN+U may be too narrow, but a U on Mo or W can also open a gap in a crystal that is really a metal.", "r²SCAN+U can choose the wrong magnetic order, or give one to a crystal that really has none.", "A U can give moments to a compound with one d electron that really has none, as it does the metal SrVO₃, and VO₂, whose ions really pair."], "caution": "Some of these results are doubtful; see the notes after them.", "structure": {"cell": {"a": 5.304, "c": 11.351}, "sites": [["La", "2a", 0, 0, 0], ["Y", "2c", 0, 0.5, 0.25], ["Mo", "2b", 0, 0, 0.5], ["Mo", "2d", 0, 0.5, 0.75], ["O", "8g", 0.1529, 0.2577, 0.4166], ["O", "8g", 0.1742, 0.7509, 0.8281]], "relaxed_in": "r²SCAN+U (U = 2.7 eV on Mo)", "starting_structure": "a calculated one from the Alexandria database"}, "values": {"refractive_index_at_long_wavelengths": 2.21, "electronic_permittivity": 4.87, "refractive_index_at_589_nm": 2.29, "refractive_index_at_589_nm_by_polarisation": {"across c": 2.33, "along c": 2.22}, "birefringence_at_long_wavelengths": 0.06, "birefringence_at_589_nm": 0.126, "abbe_number": null, "onset_of_direct_absorption_at_1_per_μm_eV": 1.81, "onset_above_band_gap_eV": 0.15, "onset_of_direct_absorption_at_10_per_μm_eV": 4.43, "direct_absorption_at_589_nm_per_μm": 1.4, "efficiency_of_an_ideal_solar_cell_0.5_μm_thick_by_direct_absorption_percent": 18.0}, "ground_state": {"method": "r²SCAN+U", "program": "dft", "energy_above_hull_meV_per_atom": 35, "magnetic_order": "antiferromagnetic"}, "notes_on_the_results": {"notes": ["Every transition is moved up by 0.51 eV, which makes the least direct gap 1.80 eV, as in HSE06. The band gap in HSE06 is 1.66 eV, and without phonons nothing is absorbed between the two.", "The transition across r²SCAN+U's least direct gap is weak: its Kane energy 2|p|²/m is 0.04 eV, as a mean over polarisations (0.01 across c and 0.11 along c). The first transition at that point whose mean Kane energy is 1 eV or more lies 2.74 eV higher.", "Some polarisation reaches 1 per μm at 1.80 eV, and each has done so by 2.71 eV. But they don't all reach it at once until 2.88 eV. By axis, it is first reached at 2.13 eV across c and 1.80 eV along c.", "Up to 9 eV, the mean ε₂, smoothed by 0.1 eV, has peaks of 0.40 at 2.3 eV, 0.80 at 3.5 eV and 6.9 at 8.3 eV.", "Light of 589 nm lies above the direct gap, so the index there is the real part of a complex one, which we haven't tested and which can change fast with the wavelength. The mean index rises by 0.0072 from 656 to 486 nm, for an Abbe number of 180.5, which doesn't count, since the crystal absorbs at or near those wavelengths.", "Sunlight (AM1.5G) offers 23.6 mA/cm² above the band gap of 1.66 eV, of which a film 500 nm thick on a mirror, with no reflection at its front, absorbs 14.5 by direct transitions. With only the radiative loss of a perfect absorber with that gap, a film's efficiency would be 18.0%.", "The order of its spins splits polarisations that the given structure makes alike, so the spread of the onsets is unsure, and the birefringence may owe something to that order.", "HSE06 can hold up moments and open a false gap in a compound of a 4d or 5d metal that is really a metal, as many ruthenates and molybdates are."]}, "run_times": {"this_property": ["HSE06 single point with band energies, 2 runs (24 atoms, 24 k-points, bands at 4 k-points, spin-polarised): 63 to 81 s each on 16 vCPUs (AMD EPYC).", "PBEsol+U single point, 2 runs (24 atoms, 12 k-points, spin-polarised): 10 to 12 s each on 4 vCPUs.", "PBEsol+U search for the lowest filling of the orbitals (24 atoms, 12 k-points, spin-polarised, light settings): 1.9 min on 4 vCPUs (Intel Xeon).", "r²SCAN+U single point with independent-particle optics (24 atoms, 128 k-points, 64-point k-mesh for the optics, 222 bands, k·p interpolation between the k-points, spin-polarised): 2.7 min on 16 vCPUs (AMD EPYC).", "r²SCAN+U single point with independent-particle optics (24 atoms, 128 k-points, 1 k-point for the optics, 85 empty bands, spin-polarised): 3.1 min on 16 vCPUs (AMD EPYC).", "Together these used 2.3 vCPU-hours."]}}